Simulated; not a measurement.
{"formula": "Zr4C2O", "space_group": "C2/m", "property": "electric field gradients and quadrupole couplings", "method": {"name": "r²SCAN", "program": "dft", "known_error": "In our tests on 74 crystals, 83 quadrupole couplings of various elements lay typically 10% from the measured ones, and within 25% four times in five, though small ones can be far off."}, "notes": ["The gradients are for atoms at rest. Vzz is the tensor's principal value of largest size. A coupling is the size of eQVzz/h, for the isotope's tabulated quadrupole moment Q (Stone, IAEA, INDC(NDS)-0833, 2021). A site's number counts its element's sites in the structure's order."], "caution": "Some of these results are doubtful; see the notes after them.", "values": {"sites": {"Zr1": {"Vzz_1e21_V_per_m2": 2.89, "asymmetry": 0.73, "isotope": "91Zr", "quadrupole_coupling_size_MHz": 12.3, "highest_NQR_line_MHz": 3.41}, "Zr2": {"Vzz_1e21_V_per_m2": -4.07, "asymmetry": 0.73, "isotope": "91Zr", "quadrupole_coupling_size_MHz": 17.3, "highest_NQR_line_MHz": 4.79}, "C": {"Vzz_1e21_V_per_m2": 0.14, "asymmetry": 0.56}, "O": {"Vzz_1e21_V_per_m2": -2.07, "asymmetry": 0.77, "Vzz_axis": "at 36° to its shortest bond (to Zr)", "isotope": "17O", "quadrupole_coupling_size_MHz": 1.28, "highest_NQR_line_MHz": 0.353}}}, "structure": {"cell": {"a": 12.268, "b": 3.278, "c": 5.685, "beta": 117.12}, "sites": [["Zr", "4i", 0.1313, 0, 0.8072], ["Zr", "4i", 0.3676, 0, 0.7054], ["C", "4i", 0.2575, 0, 0.2585], ["O", "2a", 0, 0, 0]], "relaxed_in": "r²SCAN", "starting_structure": "a calculated one from the Alexandria database"}, "ground_state": {"method": "r²SCAN", "program": "dft", "energy_above_hull_meV_per_atom": 55, "magnetic_order": "none"}, "notes_on_the_results": {"notes": ["By Löwdin's projections, O's p orbital along the axis of Vzz holds 1.67 electrons, and the two across it 1.65 each on average. These counts move charge from anions to cations, so they compare only between sites with like neighbours, and to about 0.03 electron. In our tests an imbalance of under 0.2 electron followed the gradient poorly.", "At Zr1, Zr2 and C, a coarser mesh of k-points may change the gradient by up to a quarter, or by 0.04 × 10²¹ V/m² where it is small."]}, "run_times": {"this_property": ["r²SCAN single point with electric field gradients, 2 runs (7 atoms): 10 s (1,920 k-points) and 19 s (4,096 k-points) on 16 vCPUs (AMD EPYC).", "r²SCAN single point (7 atoms, 960 k-points): 7 s on 16 vCPUs (AMD EPYC).", "Together these used 9.6 vCPU-minutes."]}}